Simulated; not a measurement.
{"formula": "Bi6SeO12", "space_group": "R-3", "property": "point defect", "of": {"defect": "interstitial H"}, "method": {"name": "r²SCAN supercell at one k-point, searched from several starting structures in PBEsol, corrected for its size, and set against HSE06's band edges", "program": "VASP 6.6.1, with our DFT code for the band edges and the permittivity, and pydefect 0.10.1 for the correction", "known_error": "This sort of defect wasn't checked systematically, but donors' levels deeper than 0.1 eV were 0.4 eV from measured ones on average, and anion vacancies' 0.6 eV; formation energies were 0.5 eV off for Schottky and Frenkel pairs, nearly all in halides, and a like calculation of neutral oxygen vacancies was 0.8 eV off."}, "notes": ["Charges from +1 to −1 were calculated, in a supercell of 76 atoms whose images lie 10.4 Å apart. There, at one mean-value k-point, away from Γ, VASP relaxed twelve defect structures with PBEsol, and then, with r²SCAN, the best at each charge that the defect held. A relaxation stops, often at its first step in the second functional, once it is predicted to gain under 4 meV more in the first or 8 meV in the second, and that gain is counted. One that runs out of steps may have up to 50 meV left. The size correction (after Kumagai and Oba) uses a static permittivity of 25 to 46 by axis.", "Only its likeliest places were calculated, so a lower one may have been missed. Only the nearest neighbours are listed, so longer bonds may be left out. In such a compound of Bi, HSE06's gap may be too wide as well as too narrow, and the levels' depths err with it. The edges' error also passes into the formation energies of charged states, and of those with a shallow or localised carrier.", "The remaining notes are on the crystal's structure and ground state.", "With spin–orbit coupling a gap in r²SCAN is usually too narrow, so it needn't be nearer the real one than the gap without."], "caution": "Some of these results are doubtful; see the notes after them.", "values": {"host_band_gap_eV": 3.03, "stable_charges": [1, -1], "further_charges_may_be_stable": true, "transition_levels": [{"charges": "+1/-1", "above_valence_band_eV": 1.32, "below_conduction_band_eV": 1.7}], "formation_energy_with_fermi_level_at_valence_band_top_eV": {"+1": -0.96, "-1": 1.69}, "formation_energy_with_fermi_level_in_mid_gap_eV": 0.18, "growth_for_these_energies": {"chemical_potentials_from_elements_at_0_K_eV": {"H": -1.26}, "in_equilibrium_with": ["the phases into which the crystal would decompose, in its place", "solid Bi₁₀O₁₂(SeO₄)₃ (structure by analogy)", "solid Bi₁₄O₂₀(SeO₄) (structure by analogy)", "solid H₂O from the Materials Project", "solid Bi₂O₂(SeO₃) from the Materials Project"]}}, "structure": {"cell": {"a": 10.412, "c": 9.186}, "sites": [["Bi", "18f", 0.0471, 0.2372, 0.6597], ["Se", "3a", 0, 0, 0], ["O", "18f", 0.0363, 0.161, 0.8894], ["O", "18f", 0.0399, 0.203, 0.3922]], "relaxed_in": "r²SCAN", "starting_structure": "a calculated one from the Alexandria database"}, "ground_state": {"method": "r²SCAN", "program": "our DFT code", "energy_above_hull_meV_per_atom": 103, "magnetic_order": "none"}, "notes_on_the_results": {"notes": ["Aligned by the mean electrostatic potential, HSE06's valence-band top lies 0.47 eV below r²SCAN's, and its conduction-band bottom 0.30 eV above r²SCAN's, whose gap is 2.25 eV with the supercell's settings. These values leave out spin–orbit coupling, which narrows the ground state's gap by 0.13 eV. Unless it is said below, a deep level stays put while those edges move, so its depth changes by that edge's shift.", "The level (+1/−1) is where those two charges cross, but the charge 0 may be stable between them, since the search for a trapped hole found only one that has at most a quarter of its orbital on any one atom, and whose depth this method can't give. Such a carrier can still be a small polaron that one atom shares with its neighbours. By r²SCAN or r²SCAN+rVV10, with the self-interaction taken out, most that we examined had over two thirds of their orbital on seven atoms. The charge of +1 may not be stable at all, since the state at a charge of 0 may lie lower.", "At a charge of +1, it has 1 O at 0.97 Å. At a charge of −1, it has 1 O at 0.99 Å, and 3 O atoms have moved 0.6 to 0.7 Å off their sites.", "By these energies the crystal can't form from O₂ at 1000 K and 1 bar (−1.10 eV for O), so, of the growths that its competing phases allow, the one that needs the least of that gas is taken, whether or not it is the best. These energies put the crystal 103 meV per atom above its competing phases of other formulas, so it is taken as level with them, which narrows the chemical potentials' range or fixes them. From H₂ gas at 1000 K and 1 bar, whatever else that would form, H⁺ costs −1.51 eV with the Fermi level at the valence-band top.", "These further numbers aren't settled. A state at a charge of 0 isn't counted, since a carrier might trap itself more deeply. If it is counted, then by r²SCAN's own states, at +1, 0 and −1, the metastable (0/−1) lies 0.86 eV above the valence-band top. At a charge of 0 the search for a trapped hole found one that is bound by 0.72 eV, but only 20% of it lies on its leading atom. The distortion that traps the hole costs 0.95 eV, so that its light would peak at 1.35 eV.", "H is bonded at −1 as it is at +1, so it isn't a hydride there, and the two electrons are on the host.", "Steam and hydrogen's other gaseous compounds are counted only as solids at 0 K, so in a crystal that hydrogen reduces easily the true formation energy is higher. With the Fermi level less than 0.96 eV above the valence-band top, or less than 1.34 eV below the conduction-band bottom, its energy is below zero, so it would form until it had pushed the Fermi level back. No growth is in equilibrium with so unstable a crystal. Its own atoms' chemical potentials are on average 0.10 eV higher than those that are used, and one element's may be many times that, which would shift the formation energies, but not the levels.", "The remaining notes are on the crystal's structure and ground state.", "Without spin–orbit coupling, a wide gap in r²SCAN of an oxide of Bi is typically within about 10% of the measured edge of absorption."]}, "run_times": {"this_property": ["Our DFT code, r²SCAN single point, 2 runs (19 atoms): 24 s (54 k-points) and 31 s (144 k-points) on 4 vCPUs.", "Our DFT code, HSE06 single point with band energies (19 atoms, 54 k-points, bands at 2 k-points): 99 s on 16 vCPUs (AMD EPYC).", "Our DFT code, r²SCAN single point with band energies (19 atoms, 80 k-points, bands at 4 k-points): 16 s on 4 vCPUs (Intel Xeon 6975P-C).", "Our DFT code, r²SCAN DFPT Γ-point phonons, permittivity and Born charges with their ground state (19 atoms, 4×4×4 k-mesh, further k-points of its own for the field's response): 3.6 min on 4 vCPUs (Intel Xeon 6975P-C).", "pydefect, finite-size charge corrections, 15 runs: 2 to 6 s each on 4 vCPUs, summing to 56 s.", "Its runs, timed or not, include those on the perfect crystal, and any on an element, but not those behind its hull of competing phases."]}}